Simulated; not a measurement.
{"formula": "Na2Ta4O11", "space_group": "R-3c", "property": "the gap in a hybrid whose exact exchange follows the crystal's screening at every distance", "method": {"name": "a range-separated dielectric-dependent hybrid, starting from the crystal as relaxed in r²SCAN", "program": "dft", "run_in": "DD-RSH-CAM with spin–orbit coupling", "in_general": "DD-RSH-CAM (Chen et al., 2018, Phys. Rev. Materials 2, 073803) has full exact exchange at short range, and at long range a share 1/ε∞, by r²SCAN. Elements beyond Ni bring spin–orbit coupling, except beside some lanthanides. Zero-point motion is omitted. On 37 semiconductors without O or Cu, at measured cells, its mean error was 0.16 eV, and plain HSE06's 0.22. Many oxides' gaps are 0.5 to 1 eV too wide. The DFT code gives the permittivity, the screening and the levels. Our own scripts fit the range, and find the band edges, taking levels between the k-mesh's points from a like hybrid of shorter range.", "caveats": ["Where a band edge is made of d levels whose shell isn't full, DD-RSH-CAM's gap can be far too wide: by 1 to 3 eV in the monoxides from MnO to NiO (Liu et al., 2020, J. Phys.: Condens. Matter 32, 015502). In our tests it is 0.7 eV too wide in TiO₂, whose shell is empty, and in LiCoO₂, whose cobalt has no moment, it is 6.5 eV where HSE06 gives 4.2."]}, "notes": ["The DFT code calculated the crystal as relaxed in r²SCAN, with no atom moved, and made its orbitals self-consistent in the dielectric-dependent hybrid DD-RSH-CAM. Here its share of exact exchange falls from 100% at short range to 21.0% at long range, and the rest is PBE's. The share is half way down when two electrons are 0.35 Å apart.", "Where a band edge is made of d levels whose shell isn't full, DD-RSH-CAM's gap can be far too wide: by 1 to 3 eV in the monoxides from MnO to NiO (Liu et al., 2020, J. Phys.: Condens. Matter 32, 015502). In our tests it is 0.7 eV too wide in TiO₂, whose shell is empty, and in LiCoO₂, whose cobalt has no moment, it is 6.5 eV where HSE06 gives 4.2."], "structure": {"cell": {"a": 6.212, "c": 36.685}, "sites": [["Na", "12c", 0, 0, 0.1655], ["Ta", "6b", 0, 0, 0], ["Ta", "18e", 0.3633, 0, 0.25], ["O", "12c", 0, 0, 0.0939], ["O", "18e", 0.752, 0, 0.25], ["O", "36f", 0.0319, 0.2775, 0.5307]], "relaxed_in": "r²SCAN", "starting_structure": "a measured one from the Crystallography Open Database"}, "values": {"band_gap_by_DD-RSH-CAM_in_eV": 6.07, "excess_of_the_least_direct_gap_over_the_band_gap_by_DD-RSH-CAM_in_eV": 0.21, "electronic_permittivity_by_r²SCAN": 4.76, "inverse_range_of_the_screening_in_Å⁻¹": 1.35}, "notes_on_the_results": {"notes": ["The share at long range is the inverse of the electronic permittivity, which by perturbation theory in r²SCAN is 4.76, the mean of the principal values 4.66, 4.66 and 4.96.", "The inverse range, μ = 1.35 Å⁻¹, is fitted to the screening, as calculated at 1716 wavevectors in the random-phase approximation on r²SCAN's bands.", "Band gap in DD-RSH-CAM, with spin–orbit coupling: 6.07 eV, indirect, from Γ to the zone-boundary point k = (0, 0.5, 1). The least direct gap is 6.28 eV, at the zone-boundary point k = (0, 0.5, 1). Without the coupling the band gap is 6.20 eV. Here k is in the reciprocal axes of the conventional cell."]}, "run_times": {"this_calculation": ["r²SCAN DFPT permittivity and Born charges with their ground state (34 atoms, 32 k-points, further k-points of its own for the field's response): 20 s on 16 vCPUs (AMD EPYC).", "RPA@r²SCAN dielectric matrix at one q-point with its ground state (34 atoms, 4 k-points, 1,705 empty bands, 150 eV screening cutoff): 1.8 min on 16 vCPUs (Intel Xeon).", "DD-RSH-CAM single point (34 atoms, 16 k-points): 38 s on 16 vCPUs (AMD EPYC).", "DD-RSH-CAM's screened stand-in single point with band energies (34 atoms, 16 k-points, bands at 2 k-points): 60 s on 16 vCPUs (AMD EPYC).", "r²SCAN+SOC single point with band energies (34 atoms, 25 k-points, with a search for the band edges over many further k-points): 15 s on 16 vCPUs (AMD EPYC).", "DD-RSH-CAM+SOC single point (34 atoms, 16 k-points): 4.8 min on 32 vCPUs (Intel Xeon).", "Together these used 3.6 vCPU-hours."]}}